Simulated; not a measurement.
{"formula": "TlBa4SbO8", "space_group": "Cmmm", "property": "effective masses", "method": {"name": "r²SCAN without spin–orbit coupling or phonons, as the bare bands' conductivity masses, averaged over each edge's carriers at 300 K", "program": "The DFT code and BoltzTraP2 26.3.1", "known_error": "In our tests against HSE06 with spin–orbit coupling, r²SCAN's mean masses were 8% off for the electrons of 12 semiconductors and 13% off for the holes of nine, which were mostly too light."}, "notes": ["A carrier's mass is the harmonic mean over directions.", "The distance to the next band is the least at one k-point, among the states within 0.1 eV of the edge.", "Coordinates of k are in the reciprocal axes of the conventional cell.", "The remaining notes are on the crystal's structure and ground state.", "The gap in r²SCAN is typically 20 to 30% too narrow, by our tests."], "structure": {"cell": {"a": 6.05, "b": 13.126, "c": 6.068}, "sites": [["Tl", "2a", 0, 0, 0], ["Ba", "4i", 0, 0.3567, 0], ["Ba", "4j", 0, 0.1448, 0.5], ["Sb", "2c", 0.5, 0, 0.5], ["O", "4i", 0, 0.1628, 0], ["O", "4j", 0, 0.3454, 0.5], ["O", "8o", 0.268, 0, 0.27]], "relaxed_in": "r²SCAN", "starting_structure": "a calculated one, made by putting other elements into a structure from the Materials Project or the Crystallography Open Database and relaxing it with the learned potential PET-OMat"}, "values": {"electron_mass_mₑ": 0.48, "electron_masses_by_direction_mₑ": {"along b": 0.42, "along c": 0.51, "along a": 0.53}, "electron_density_of_states_mass_mₑ": 0.47, "effective_density_of_conduction_states_at_300_K_per_cm3": 8.2e+18, "conduction_bottom_at": "Γ", "distance_to_the_next_conduction_band_eV": 1.83, "hole_mass_mₑ": 1.7, "hole_masses_by_direction_mₑ": {"along c": 1.2, "along a": 1.3, "along b": 7.4}, "hole_density_of_states_mass_mₑ": 2.9, "effective_density_of_valence_states_at_300_K_per_cm3": 1.3e+20, "valence_top_at": "near k = (0.58, 0.02, 0.5)", "distance_to_the_next_valence_band_eV": 0.21}, "ground_state": {"method": "r²SCAN", "program": "dft", "energy_above_hull_meV_per_atom": 0, "magnetic_order": "none"}, "run_times": {"this_property": ["r²SCAN single point with band energies, 3 runs (14 atoms, 36 k-points): from 10 s (bands at 1 k-point) to 23 s (bands at 42 k-points) on 4 vCPUs (Intel Xeon), summing to 52 s.", "r²SCAN single point with band energies, 4 runs (14 atoms, 36 k-points): from 10 s (bands at 252 k-points) to 22 s (bands at 320 k-points) on 16 vCPUs, summing to 62 s.", "BoltzTraP2, band interpolation and Boltzmann transport (14 atoms, 4 bands, 524 irreducible k-points): 19 s on 4 vCPUs (AMD EPYC).", "Together these used 21 vCPU-minutes."]}}